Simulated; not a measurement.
{"material": "Sb(0001) on MoO₂(010) (tugarinovite structure)", "family": "metal films on metallic oxides", "design": {"metal": "Sb(0001)", "substrate": "MoO2(010)"}, "interface": "Sb(0001) on MoO₂(010) (tugarinovite structure)", "metal_structure": "α-arsenic", "model": "A clean film on a clean face, at 0 K. It is strained to a common cell with at least six of its atoms to a layer, and never to a smaller one or a multiple of that, even where the two lattices match, so it usually meets the face at many different sites. The work of adhesion is the work to part them, or twice the metal's surface energy if that is less. The contact angle follows from it by the Young–Dupré equation.", "method": "r²SCAN+rVV10 with PAW at 450 eV, in the DFT code. The learned potential PET-MAD searched for the face's reconstruction and the film's placing, and DFT relaxed the lowest that it found, with the ceramic's lower half held and the film's outer layers rigid. There is no dipole correction. The metal's surface energy is for the film's own strain, by r²SCAN+rVV10, with its own PAW datasets and a smooth cutoff centred on 300 eV. The crystal was strained in the plane as the film is, and its planes' spacing was relaxed. A slab of eight such planes, with one cell in the plane and so no room to reconstruct, was relaxed along its normal, and counted from that crystal. Left free, its planes had moved sideways by under 0.5 Å. With no strain that method gives 0.29 J/m², against 0.30 at 450 eV in the DFT code. Each material's crystal, the ceramic's surface energy and an insulator's band edges were calculated once beforehand, and aren't among this design's timed runs. The crystals and edges are from the DFT code, and a surface energy whose method isn't given above is from the DFT code.", "check_against_measurements": {"summary": "No measurement of wetting was found for these crystals, so the values are unchecked. On insulating oxides and halides, the same method's changes were 0.73 J/m² off, against 0.84 for predicting none.", "properties": {}}, "known_limit": "There is no Hubbard U, and no spin unless the metal is a magnet, so the oxide's metal ions at the cut face may be poorly described.", "caution": "Some of these results are doubtful; see the notes after them.", "work_of_adhesion_J_per_m2": 0.35, "work_to_part_J_per_m2": 0.35, "work_to_part_before_sides_relax_J_per_m2": 0.37, "work_to_part_by_PET_MAD_J_per_m2": 0.1, "given_back_as_sides_relax_J_per_m2": {"film": 0.01, "ceramic": 0.01}, "contact_angle_degrees": 63, "metal_surface_energy_J_per_m2": 0.24, "ceramic_surface_energy_mean_of_both_faces_J_per_m2": 2.05, "first_layer_above_highest_ceramic_atom_angstrom": 2.62, "first_layer_to_nearest_ceramic_atom": {"Sb–O": {"least_angstrom": 2.83, "mean_angstrom": 3.11, "film_atoms": 7, "film_atoms_near_the_least": 5, "near_means_within_angstrom": 0.35}, "Sb–Mo": {"least_angstrom": 4.03, "mean_angstrom": 4.28, "film_atoms": 7, "film_atoms_near_the_least": 6, "near_means_within_angstrom": 0.35}}, "in_the_top_angstrom_of_a_cell_of_the_bare_face": "2 O", "area_angstrom2": 107.4, "film_principal_strains": [-0.0167, -0.0378], "angle_as_laid_between_film_shortest_in_plane_bond_and_face_shortest_repeat_degrees": 19.3, "k_mesh": [3, 3, 1], "crystals": ["MoO₂ is indexed in P21/c, with a = 5.522 Å, b = 4.864 Å, c = 5.625 Å, β = 120.2°, as DFT relaxed it. It started from the Materials Project's entry mp-559140, which PET-MAD relaxed first.", "Sb is indexed in R-3m, with a = 4.328 Å, c = 11.344 Å, as DFT relaxed it. It started from the Crystallography Open Database's entry 9009655, which PET-MAD relaxed first."], "structure_relaxed_by_PET_MAD": {"cell_angstrom": [[-5.549, 9.549, 0.0], [-5.701, -9.549, 0.0], [0.0, 0.0, 33.608]], "elements": ["O", "O", "O", "O", "O", "O", "O", "O", "Mo", "Mo", "Mo", "Mo", "Mo", "Mo", "Mo", "Mo", "O", "O", "O", "O", "O", "O", "O", "O", "O", "O", "O", "O", "O", "O", "O", "O", "Mo", "Mo", "Mo", "Mo", "Mo", "Mo", "Mo", "Mo", "O", "O", "O", "O", "O", "O", "O", "O", "O", "O", "O", "O", "O", "O", "O", "O", "Mo", "Mo", "Mo", "Mo", "Mo", "Mo", "Mo", "Mo", "O", "O", "O", "O", "O", "O", "O", "O", "O", "O", "O", "O", "O", "O", "O", "O", "Mo", "Mo", "Mo", "Mo", "Mo", "Mo", "Mo", "Mo", "O", "O", "O", "O", "O", "O", "O", "O", "Sb", "Sb", "Sb", "Sb", "Sb", "Sb", "Sb", "Sb", "Sb", "Sb", "Sb", "Sb", "Sb", "Sb", "Sb", "Sb", "Sb", "Sb", "Sb", "Sb", "Sb", "Sb", "Sb", "Sb", "Sb", "Sb", "Sb", "Sb", "Sb", "Sb", "Sb", "Sb", "Sb", "Sb", "Sb", "Sb", "Sb", "Sb", "Sb", "Sb", "Sb", "Sb"], "positions_angstrom": [[-6.836, 7.203, 5.5], [-9.687, 2.429, 5.5], [-4.061, 2.429, 5.5], [-6.912, -2.346, 5.5], [-0.707, 0.467, 5.949], [-3.558, -4.307, 5.949], [-3.482, 5.242, 5.949], [-6.332, 0.467, 5.949], [-4.832, 1.292, 6.766], [-7.683, -3.482, 6.766], [-7.607, 6.066, 6.766], [-10.457, 1.292, 6.766], [-0.855, -1.171, 6.934], [-3.706, -5.946, 6.934], [-3.63, 3.603, 6.934], [-6.48, -1.171, 6.934], [-4.733, -0.58, 7.657], [-7.584, -5.354, 7.657], [-7.508, 4.194, 7.657], [-10.358, -0.58, 7.657], [-3.173, 1.88, 7.828], [-6.023, -2.894, 7.828], [-5.947, 6.655, 7.828], [-8.798, 1.88, 7.828], [-3.189, -2.933, 8.226], [-6.039, -7.707, 8.226], [-5.963, 1.842, 8.226], [-8.814, -2.933, 8.226], [-2.015, -0.525, 8.269], [-4.865, -5.299, 8.269], [-4.789, 4.25, 8.269], [-7.64, -0.525, 8.269], [-3.651, -1.298, 9.26], [-6.502, -6.073, 9.26], [-6.426, 3.476, 9.26], [-9.276, -1.298, 9.26], [-1.968, 1.31, 9.29], [-4.818, -3.465, 9.29], [-4.742, 6.084, 9.29], [-7.593, 1.31, 9.29], [-3.64, 0.527, 10.223], [-6.491, -4.247, 10.223], [-6.415, 5.301, 10.223], [-9.266, 0.527, 10.223], [-2.396, 2.928, 10.324], [-5.246, -1.846, 10.324], [-5.17, 7.703, 10.324], [-8.021, 2.928, 10.324], [-2.447, -1.853, 10.673], [-5.297, -6.627, 10.671], [-5.222, 2.921, 10.672], [-8.071, -1.852, 10.67], [-0.832, 0.533, 10.767], [-3.682, -4.241, 10.768], [-3.606, 5.307, 10.766], [-6.456, 0.534, 10.766], [-4.78, 1.284, 11.66], [-7.632, -3.489, 11.658], [-7.554, 6.058, 11.661], [-10.407, 1.285, 11.661], [-0.848, -1.298, 11.721], [-3.698, -6.073, 11.72], [-3.622, 3.476, 11.719], [-6.472, -1.298, 11.718], [-4.797, -0.536, 12.738], [-7.65, -5.31, 12.733], [-7.573, 4.236, 12.735], [-10.424, -0.536, 12.738], [-3.204, 1.852, 12.816], [-6.056, -2.921, 12.813], [-5.98, 6.628, 12.817], [-8.833, 1.852, 12.819], [-3.184, -2.945, 13.236], [-6.041, -7.719, 13.226], [-5.962, 1.827, 13.229], [-8.814, -2.946, 13.225], [-1.912, -0.564, 13.271], [-4.759, -5.338, 13.268], [-4.687, 4.208, 13.27], [-7.536, -0.565, 13.267], [-3.652, -1.21, 14.06], [-6.501, -5.983, 14.052], [-6.427, 3.56, 14.056], [-9.272, -1.212, 14.053], [-2.033, 1.286, 14.142], [-4.884, -3.484, 14.136], [-4.808, 6.057, 14.141], [-7.659, 1.284, 14.14], [-3.252, 0.262, 15.256], [-6.107, -4.511, 15.245], [-6.038, 5.039, 15.244], [-8.867, 0.248, 15.26], [-7.185, -7.034, 15.505], [-4.352, -2.262, 15.51], [-9.947, -2.276, 15.505], [-7.108, 2.506, 15.508], [-2.512, -2.742, 18.684], [-5.705, -0.025, 18.689], [-6.564, -4.105, 18.699], [-7.382, -8.203, 18.739], [-8.925, 2.697, 18.71], [-9.745, -1.342, 18.727], [-4.874, 4.089, 18.705], [-4.151, -4.541, 20.249], [-7.337, -1.812, 20.273], [-8.186, -5.905, 20.282], [-3.321, -0.472, 20.267], [-10.54, 0.922, 20.319], [-5.672, 6.373, 20.269], [-6.506, 2.268, 20.248], [-0.939, -0.871, 22.817], [-4.132, 1.858, 22.817], [-4.968, -2.235, 22.817], [-5.804, -6.327, 22.817], [-7.325, 4.586, 22.817], [-8.161, 0.493, 22.817], [-8.997, -3.599, 22.817], [-2.561, -2.69, 24.327], [-5.754, 0.039, 24.327], [-6.59, -4.054, 24.327], [-7.426, -8.146, 24.327], [-8.946, 2.767, 24.327], [-9.782, -1.325, 24.327], [-4.918, 4.131, 24.327], [-4.183, -4.508, 26.598], [-7.375, -1.78, 26.598], [-8.212, -5.872, 26.598], [-3.346, -0.416, 26.598], [-10.568, 0.948, 26.598], [-5.703, 6.405, 26.598], [-6.539, 2.312, 26.598], [-0.939, -0.871, 28.108], [-4.132, 1.858, 28.108], [-4.968, -2.235, 28.108], [-5.804, -6.327, 28.108], [-7.325, 4.586, 28.108], [-8.161, 0.493, 28.108], [-8.997, -3.599, 28.108]]}, "structure_relaxed_by_DFT": {"cell_angstrom": [[-5.549, 9.549, 0.0], [-5.701, -9.549, 0.0], [0.0, 0.0, 33.608]], "elements": ["O", "O", "O", "O", "O", "O", "O", "O", "Mo", "Mo", "Mo", "Mo", "Mo", "Mo", "Mo", "Mo", "O", "O", "O", "O", "O", "O", "O", "O", "O", "O", "O", "O", "O", "O", "O", "O", "Mo", "Mo", "Mo", "Mo", "Mo", "Mo", "Mo", "Mo", "O", "O", "O", "O", "O", "O", "O", "O", "O", "O", "O", "O", "O", "O", "O", "O", "Mo", "Mo", "Mo", "Mo", "Mo", "Mo", "Mo", "Mo", "O", "O", "O", "O", "O", "O", "O", "O", "O", "O", "O", "O", "O", "O", "O", "O", "Mo", "Mo", "Mo", "Mo", "Mo", "Mo", "Mo", "Mo", "O", "O", "O", "O", "O", "O", "O", "O", "Sb", "Sb", "Sb", "Sb", "Sb", "Sb", "Sb", "Sb", "Sb", "Sb", "Sb", "Sb", "Sb", "Sb", "Sb", "Sb", "Sb", "Sb", "Sb", "Sb", "Sb", "Sb", "Sb", "Sb", "Sb", "Sb", "Sb", "Sb", "Sb", "Sb", "Sb", "Sb", "Sb", "Sb", "Sb", "Sb", "Sb", "Sb", "Sb", "Sb", "Sb", "Sb"], "positions_angstrom": [[-6.836, 7.203, 5.5], [-9.687, 2.429, 5.5], [-4.061, 2.429, 5.5], [-6.912, -2.346, 5.5], [-0.707, 0.467, 5.949], [-3.558, -4.307, 5.949], [-3.482, 5.242, 5.949], [-6.332, 0.467, 5.949], [-4.832, 1.292, 6.766], [-7.683, -3.482, 6.766], [-7.607, 6.066, 6.766], [-10.457, 1.292, 6.766], [-0.855, -1.171, 6.934], [-3.706, -5.946, 6.934], [-3.63, 3.603, 6.934], [-6.48, -1.171, 6.934], [-4.733, -0.58, 7.657], [-7.584, -5.354, 7.657], [-7.508, 4.194, 7.657], [-10.358, -0.58, 7.657], [-3.173, 1.88, 7.828], [-6.023, -2.894, 7.828], [-5.947, 6.655, 7.828], [-8.798, 1.88, 7.828], [-3.189, -2.933, 8.226], [-6.039, -7.707, 8.226], [-5.963, 1.842, 8.226], [-8.814, -2.933, 8.226], [-2.015, -0.525, 8.269], [-4.865, -5.299, 8.269], [-4.789, 4.25, 8.269], [-7.64, -0.525, 8.269], [-3.651, -1.298, 9.26], [-6.502, -6.073, 9.26], [-6.426, 3.476, 9.26], [-9.276, -1.298, 9.26], [-1.968, 1.31, 9.29], [-4.818, -3.465, 9.29], [-4.742, 6.084, 9.29], [-7.593, 1.31, 9.29], [-3.64, 0.527, 10.223], [-6.491, -4.247, 10.223], [-6.415, 5.301, 10.223], [-9.266, 0.527, 10.223], [-2.396, 2.928, 10.324], [-5.246, -1.846, 10.324], [-5.17, 7.703, 10.324], [-8.021, 2.928, 10.324], [-2.459, -1.839, 10.7], [-5.309, -6.619, 10.7], [-5.233, 2.934, 10.701], [-8.082, -1.838, 10.7], [-0.852, 0.527, 10.787], [-3.703, -4.248, 10.784], [-3.627, 5.303, 10.789], [-6.476, 0.528, 10.784], [-4.782, 1.289, 11.666], [-7.63, -3.479, 11.663], [-7.559, 6.065, 11.661], [-10.404, 1.288, 11.668], [-0.831, -1.324, 11.715], [-3.68, -6.107, 11.716], [-3.605, 3.448, 11.718], [-6.449, -1.325, 11.717], [-4.738, -0.531, 12.712], [-7.594, -5.298, 12.703], [-7.521, 4.242, 12.699], [-10.367, -0.528, 12.714], [-3.162, 1.779, 12.772], [-6.011, -2.993, 12.775], [-5.931, 6.554, 12.756], [-8.787, 1.78, 12.785], [-3.148, -2.972, 13.318], [-6.005, -7.751, 13.322], [-5.925, 1.79, 13.319], [-8.762, -2.971, 13.324], [-1.779, -0.688, 13.39], [-4.623, -5.457, 13.371], [-4.561, 4.086, 13.393], [-7.411, -0.676, 13.369], [-3.579, -1.182, 14.039], [-6.43, -5.959, 14.013], [-6.369, 3.584, 14.022], [-9.2, -1.183, 14.029], [-2.057, 1.156, 14.095], [-4.888, -3.613, 14.088], [-4.827, 5.942, 14.076], [-7.665, 1.157, 14.106], [-3.095, 0.129, 15.394], [-5.892, -4.688, 15.376], [-5.965, 4.961, 15.334], [-8.701, 0.112, 15.4], [-7.377, -6.951, 15.362], [-4.504, -2.219, 15.391], [-10.102, -2.241, 15.381], [-7.215, 2.551, 15.401], [-2.486, -2.721, 17.94], [-5.728, -0.02, 17.956], [-6.635, -4.055, 18.034], [-7.362, -8.185, 18.104], [-8.969, 2.698, 17.974], [-9.758, -1.295, 18.102], [-4.827, 4.088, 18.009], [-4.162, -4.511, 19.484], [-7.341, -1.759, 19.63], [-8.182, -5.9, 19.651], [-3.341, -0.479, 19.538], [-10.534, 0.962, 19.702], [-5.679, 6.363, 19.565], [-6.529, 2.284, 19.491], [-0.941, -0.854, 22.034], [-4.134, 1.874, 22.034], [-4.97, -2.218, 22.034], [-5.806, -6.311, 22.034], [-7.326, 4.602, 22.034], [-8.162, 0.51, 22.034], [-8.999, -3.582, 22.034], [-2.563, -2.673, 23.545], [-5.755, 0.055, 23.545], [-6.591, -4.037, 23.545], [-7.428, -8.13, 23.545], [-8.948, 2.784, 23.545], [-9.784, -1.309, 23.545], [-4.919, 4.148, 23.545], [-4.184, -4.492, 25.816], [-7.377, -1.764, 25.816], [-8.213, -5.856, 25.816], [-3.348, -0.4, 25.816], [-10.57, 0.965, 25.816], [-5.705, 6.421, 25.816], [-6.541, 2.329, 25.816], [-0.941, -0.854, 27.326], [-4.134, 1.874, 27.326], [-4.97, -2.218, 27.326], [-5.806, -6.311, 27.326], [-7.326, 4.602, 27.326], [-8.162, 0.51, 27.326], [-8.999, -3.582, 27.326]]}, "notes_on_the_results": {"warnings": ["To fit the cell, the film's area is reduced by over 5%. The metal's surface energy is that strained film's. The comparison with measurements used unstrained ones, so it doesn't test this one.", "The work to part, the contact angle and any cap on the work of adhesion are the strained film's too. A thick film or a drop would shed the strain, and its values would need a less strained cell."]}, "run_times": ["search of a film's placings with PET-MAD (138 atoms): 103 s on 16 vCPUs (AMD EPYC).", "r²SCAN+rVV10 relaxation of a slab, 5 runs (42 to 138 atoms): 37 to 1,410 s each on 16 vCPUs (AMD EPYC, Intel Xeon).", "r²SCAN+rVV10 relaxation of a metal's crystal and slab, 4 runs (8 atoms): 15 to 104 s each on 16 vCPUs (AMD EPYC, Intel Xeon)."]}